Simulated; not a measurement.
{"step": "PH2* → PH* + H*", "face": "θ-CuAl₂(001)", "about": "Part of a network of reactions for the thermal atomic layer deposition of CuAl2 on itself. The slab was cut from the crystal at rev-vdW-DF2's lattice (a = 6.044, c = 4.870 Å), and is 7.1 Å thick, with its lowest 55% of atoms held and Al outermost. In rev-vdW-DF2 it had the lowest surface energy of 29 endings of 9 low-index faces that aren't polar, each in its smallest cell, at chemical potentials midway between those of the film's equilibria with its two neighbouring solids. In rev-vdW-DF2's tests of this slab with Cl, CO and an adatom, a finer k-mesh than the energies' moved an energy of adsorption by up to 0.07 eV (5.8%), a wider cell (where the site was the same) by 0.02 eV (1.8%), and more held layers by 0.10 eV (8.0%), where the percentages are of those energies' mean size. The film is taken to be this form of the crystal, though it may grow in another, or be amorphous.", "method": "Plane-wave PAW DFT in our DFT code. rev-vdW-DF2 made the structures and vibrations, from starts that learned potentials proposed, and r²SCAN+rVV10, optB88-vdW and RPBE are single points on those structures. optB88-vdW is close kin to rev-vdW-DF2, so their agreement shows little, and RPBE has no dispersion, so it binds large fragments too weakly. A star marks what is adsorbed. Each fragment is alone in its cell on a clean face, where a film that grows is crowded and rough. Energies are electronic, with no zero-point energy unless they say so. The slab is Al64Cu24, with its lowest 48 atoms held, in a cell of 1.46 nm² by 22.5 Å, with a dipole correction. Its k-mesh is 3×3 for structures and 3×3 for energies, which are extrapolated from a Gaussian smearing of 0.2 eV. Each energy had a search for lower electronic states. rev-vdW-DF2's also tested for a magnet, and the other methods have spin only where it found one. Wavenumbers are with the slab held still, so by the reduced mass the stretch of a bond to one of its atoms is too low, by up to about half where that atom is much the lighter. Reactants and products are each at their lowest found, and apart, from runs that aren't among those timed here. Atoms count as bonded within 1.22 times the sum of their covalent radii plus 0.1 Å, and hollows of different stacking aren't told apart.", "search": "The learned potential PET-MAD began 18 scans and 40 guesses with the bonds half made, and refined the lowest, which it also tried at 24 other places. Another learned potential climbed from 32 copies of the lowest tops. DFT tried 2 of the lowest paths, and a lower one may exist. Moves between sites and conformers are taken to be faster than the step. One calculator jumped between all these structures, which is the likely cause of any warning on its trajectory's energy.", "known_errors": ["Against 15 barriers of small molecules on Ru, Rh, Ir and NiAl, derived from measurements (three are those of functionals that match molecular beams, one of them RPBE), the mean absolute error was 0.41 eV (46% of the mean size) in rev-vdW-DF2, 0.50 (55%) in r²SCAN+rVV10, 0.35 (39%) in optB88-vdW and 0.16 (18%) in RPBE. On average rev-vdW-DF2 put the 7 from the gas 0.56 eV (77%) too low, the 5 splittings on the surface 0.29 eV (31%) too low and the 3 recombinations 0.28 eV (22%) too high. In rev-vdW-DF2, 29 differences between them of over 0.2 eV (0.87 on average) were 58% off, and 86% had the right sign. So rev-vdW-DF2 missed our pass mark (0.2 eV and 25%, with differences under 50% off and 85% right in sign). RPBE met it. Trends between faces are barely tested. No measured case had a halogen, a precursor or a large ligand, or was on Mo or a silicide.", "A random 162 steps were searched again on PET-MAD alone, about three times as hard and from another seed. In rev-vdW-DF2 its top was over 0.1 eV lower (about 14% of a typical barrier) in 24, and that much higher in 11. Only 10 of the lower ones were converged saddles that lead to the products, and those were at most 0.5 eV lower.", "As a test of the program alone, VASP made r²SCAN+rVV10 single points on the same structures for 1099 steps of smaller fragments without spin. Its barriers differed from our DFT code's by a mean 0.004 eV (0.6% of their mean size), and by at most 0.03."], "outcome": "The top is a saddle that was converged on DFT's forces, with a negative curvature along its mode. DFT relaxations from its two sides gave the structures before and after it. Those could stop at 0.05 eV/Å, so either may be a shelf and no true minimum.", "top_above_the_reactants_eV": {"rev-vdW-DF2": 0.44, "r²SCAN+rVV10": 0.44, "optB88-vdW": 0.45, "RPBE": 0.54, "range": "0.10 eV, 21% of their mean size (0.01 eV without RPBE)"}, "reaction_energy_eV": {"rev-vdW-DF2": -0.42, "r²SCAN+rVV10": -0.48, "optB88-vdW": -0.48, "RPBE": -0.39, "range": "0.09 eV, 20% of their mean size (0.06 eV without RPBE)", "signs": "agree"}, "rates": {"about": "By transition-state theory, at kT/h over the highest in free energy of the top and the two sides, with no tunnelling, diffusion or count of equivalent paths. Where two fragments meet, a constant is per site, and is to be multiplied by both coverages. The adsorbate's atoms vibrate harmonically on a rigid slab, with imaginary modes and those under 50 cm⁻¹ raised to that, which understates the entropy of what is loosely bound.", "°C": [200, 300, 400], "forward": {"rev-vdW-DF2_zero_point_change_to_the_top_eV": -0.11, "rev-vdW-DF2_prefactor_over_the_top_at_300_°C_per_s": "3.7e+12", "log10_rate_constant_per_s": {"rev-vdW-DF2": [9.0, 9.6, 10.1], "r²SCAN+rVV10": [9.0, 9.7, 10.2], "optB88-vdW": [8.9, 9.6, 10.1], "RPBE": [7.9, 8.7, 9.3], "range": [1.1, 1.0, 0.9], "range_without_RPBE": [0.1, 0.1, 0.1]}}, "backward": {"rev-vdW-DF2_zero_point_change_to_the_top_eV": -0.04, "rev-vdW-DF2_prefactor_over_the_top_at_300_°C_per_s": "5.5e+12", "log10_rate_constant_per_s": {"rev-vdW-DF2": [4.0, 5.5, 6.6], "r²SCAN+rVV10": [3.4, 5.0, 6.2], "optB88-vdW": [3.3, 5.0, 6.1], "RPBE": [3.2, 4.9, 6.1], "range": [0.8, 0.6, 0.5], "range_without_RPBE": [0.7, 0.5, 0.5]}}}, "in_rev-vdW-DF2": {"apart": {"PH2*": "P to 2 Al", "H*": "H to 1 Al", "PH*": "P to 3 Al"}, "along_the_path": {"before": {"eV_against_the_top_on_the_structures_mesh": -0.44, "parting_P1–H3_Å": 1.43, "bonded": "P to 2 Al"}, "top": {"eV_against_the_top_on_the_structures_mesh": 0.0, "parting_P1–H3_Å": 1.64, "bonded": "P to 3 Al; H to 1 Al"}, "after": {"eV_against_the_top_on_the_structures_mesh": -0.85, "parting_P1–H3_Å": 3.06, "bonded": "P to 3 Al; H to 1 Al"}}, "at_the_top": {"bonds_to_the_slab_Å": {"P1–Al(s)": [2.38, 2.38, 2.92], "H3–Al(s)": [1.97]}, "own_bonds_Å": {"P1–H2": 1.43, "P1–H3": 1.64}, "bader_charge_e": -1.29, "bader_charges_e": {"P1": -0.47, "H2": -0.41, "H3": -0.41}, "work_function_eV": {"clean": 4.06, "with_it": 3.97}, "largest_move_of_a_slab_atom_Å": 0.6, "wavenumbers_cm-1": "345i 164 247 266 473 630 671 975 2278", "structure_Å": "P1 0.00 0.00 1.60; H2 -0.10 0.09 3.03; H3 1.16 -1.16 1.63; Al(s) -1.85 1.84 0.29; Al(s) -1.31 -1.35 0.14; Al(s) 1.35 1.31 0.15; Al(s) 2.10 -2.10 0.18"}}, "run_times": ["a search for a fragment's poses with the learned potential PET-MAD (91 atoms): 158 s on 16 vCPUs (AMD EPYC).", "a search for a step's saddles with the learned potential PET-MAD (91 atoms): 550 s on 16 vCPUs (AMD EPYC).", "rev-vdW-DF2 search for a saddle and its ends in our DFT code, with the learned potential PET-MAD choosing the steps (91 atoms): 1,033 s on 16 vCPUs (AMD EPYC).", "rev-vdW-DF2 relaxation of a slab in our DFT code (88 atoms): 45 s on 16 vCPUs (AMD EPYC).", "rev-vdW-DF2 single point on a slab in our DFT code, with a search for lower electronic states, 3 runs (88 to 91 atoms): 23 to 307 s each on 16 vCPUs (AMD EPYC).", "r²SCAN+rVV10 single point on a slab in our DFT code, with a search for lower electronic states, 2 runs (88 to 91 atoms): 96 to 178 s each on 16 vCPUs (AMD EPYC).", "optB88-vdW single point on a slab in our DFT code, with a search for lower electronic states, 2 runs (88 to 91 atoms): 29 to 53 s each on 16 vCPUs (AMD EPYC).", "RPBE single point on a slab in our DFT code, with a search for lower electronic states, 2 runs (88 to 91 atoms): 28 to 49 s each on 16 vCPUs (AMD EPYC).", "searches for saddles and their ends with a learned potential, and not DFT (91 atoms): 20 s on one shared H100.", "rev-vdW-DF2 force constants of an adsorbate by finite differences in our DFT code (91 atoms): 516 s on 16 vCPUs (AMD EPYC)."]}